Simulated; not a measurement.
{"formula": "BiAlO3", "space_group": "Pmc2_1", "property": "dielectric response", "method": {"name": "r²SCAN perturbation theory, at 0 K", "program": "dft", "known_error": "In our tests of r²SCAN on salts of Pb or Bi, without spin–orbit coupling, the static permittivity was typically 17% from the measured one and up to 68% (12 crystals), and no electronic permittivity under 10 was compared with a measurement."}, "notes": ["r²SCAN can greatly overstate the polar distortion of a salt of Pb or Bi, and the frequencies and the static permittivity may then be well off.", "The indices and the reflectance, at normal incidence, hold well below the gap and above the vibrations, and the polarisability is by Clausius and Mossotti's relation. A single permittivity is a mean over directions, and the single index and the reflectance follow from the mean electronic permittivity. The principal indices are listed lowest first, and the birefringence is their spread.", "Tensors have x along a and y in the plane of a and b, and a Born tensor is that of the atom at its site's listed position, with a row for each direction of the field. An element's sites are numbered in the structure's order.", "The listed frequencies are harmonic, at Γ and transverse, with each degenerate set given once. Stability away from Γ wasn't calculated.", "The static permittivity is for a cell that keeps its shape, so it leaves out any part from a piezoelectric strain.", "The remaining notes are on the crystal's structure and ground state.", "With spin–orbit coupling a gap in r²SCAN is usually too narrow, so it needn't be nearer the real one than the gap without."], "caution": "The crystal's structure or ground state is in some doubt; see the notes after the results.", "structure": {"cell": {"a": 3.637, "b": 5.593, "c": 5.75}, "sites": [["Bi", "2a", 0, 0.1952, 0], ["Al", "2b", 0.5, 0.2953, 0.4372], ["O", "2a", 0, 0.2381, 0.3819], ["O", "2b", 0.5, 0.0222, 0.6247], ["O", "2b", 0.5, 0.4635, 0.144]], "relaxed_in": "r²SCAN", "starting_structure": "a calculated one from the Alexandria database"}, "values": {"static_permittivity": 44.9, "electronic_permittivity": 5.07, "ionic_permittivity": 39.8, "refractive_index": 2.25, "principal_refractive_indices": [2.176, 2.204, 2.373], "birefringence": 0.197, "reflectance_below_the_gap": 0.148, "electronic_polarisability_Å3_per_formula_unit": 8.04, "static_permittivity_tensor": [[97.7, 0, 0], [0, 20.6, 0], [0, 0, 16.4]], "electronic_permittivity_tensor": [[5.63, 0, 0], [0, 4.86, 0], [0, 0, 4.73]], "born_charges_e": [{"site": "Bi", "mean": 4.56, "tensor": [[5.65, 0, 0], [0, 4.09, 0.43], [0, 0.58, 3.95]]}, {"site": "Al", "mean": 3.03, "tensor": [[2.83, 0, 0], [0, 3.26, 0.27], [0, -0.01, 3.0]]}, {"site": "O1", "mean": -2.41, "tensor": [[-2.37, 0, 0], [0, -2.25, 0.03], [0, 0.29, -2.62]]}, {"site": "O2", "mean": -2.63, "tensor": [[-3.45, 0, 0], [0, -2.28, -0.17], [0, -0.06, -2.16]]}, {"site": "O3", "mean": -2.55, "tensor": [[-2.66, 0, 0], [0, -2.83, -0.03], [0, 0.13, -2.16]]}], "infrared_active_frequencies_cm-1": [62, 86, 124, 164, 192, 224, 295, 308, 359, 385, 391, 401, 409, 412, 461, 496, 534, 586, 589, 684, 689, 754], "permittivity_that_each_adds": [0.35, 28.8, 0.26, 0.47, 3.28, 1.47, 0.07, 0.1, 0.01, 0.65, 0.4, 0.05, 1.33, 1.42, 0.73, 0.01, 0.0, 0.03, 0.11, 0.08, 0.12, 0.07], "other_optical_frequencies_cm-1": [51, 303, 337, 417, 681], "highest_polar_longitudinal_frequency_cm-1": 790}, "measured": ["Measured on BiAlO3 (rhombohedral, R3c): static permittivity 94.2 (ceramic, 298 K)."], "ground_state": {"method": "r²SCAN", "program": "dft", "energy_above_hull_meV_per_atom": 59, "magnetic_order": "none"}, "notes_on_the_results": {"notes": ["Of the 39.8 that the ions add to the mean permittivity, 28.8 comes from the vibration at 86 cm⁻¹ (kinetic energy 56% O, 26% Bi and 18% Al) and 3.28 from that at 192 cm⁻¹ (56% O, 26% Bi and 19% Al). The lowest vibration that adds 0.1 or more is at 62 cm⁻¹ (89% Bi), and adds 0.35. The polar vibrations' mean frequency, weighted by what each adds and taken over inverse squares, is 98 cm⁻¹.", "The lowest optical vibration's kinetic energy is 100% Bi, and the highest one's 87% O and 13% Al.", "The remaining notes are on the crystal's structure and ground state.", "Another structure of this formula, one built by analogy with a form of BiGaO₃, in space group Pcca, lies 13 meV per atom below the crystal.", "Another structure of this formula, a measured one (COD 4002369) in space group R3c, lies 6 meV per atom below the crystal.", "Without spin–orbit coupling, a wide gap in r²SCAN of an oxide of Bi is typically within about 10% of the measured edge of absorption."]}, "run_times": {"this_property": ["r²SCAN DFPT Γ-point phonons, permittivity and Born charges with their ground state (10 atoms, 72 k-points, further k-points of its own for the field's response): 12 s on 16 vCPUs (AMD EPYC).", "r²SCAN DFPT Γ-point phonons with their ground state (10 atoms, 300 k-points): 23 s on 16 vCPUs (AMD EPYC).", "Together these used 9.3 vCPU-minutes."]}}